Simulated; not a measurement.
{"formula": "La3Co4Zn2", "space_group": "C2/m", "property": "Bader charges", "method": {"name": "r²SCAN, with Bader's analysis of the density", "program": "our DFT code", "known_error": "In our tests on over 100 crystals, our DFT code's and VASP's mean charges of an element differed by 0.01 e in the median, and by about 0.3 e at most, in perchlorates, where our DFT code's match a calculation with all the electrons."}, "notes": ["Sites are numbered by element in the order of the structure's list, and are given only where an element's atoms differ by 0.05 e or more.", "A Bader charge is not an oxidation state: in a salt it's usually smaller, and in an alloy it also counts how the atoms share the space.", "Our own script averages the atoms' charges, and gives any maximum of the density on a bond between two like atoms of a non-metal or metalloid to those atoms.", "Electrons between the atoms, as in an electride, count as an atom's unless the density has a maximum there.", "The remaining notes are on the crystal's structure and ground state.", "r²SCAN puts the magnetic metals Cr, Fe and Co too low in energy beside many of their compounds, so one that has been made can seem unstable, most of all where that element is among its competing phases.", "r²SCAN can give a metal moments that are too large, or that the real one lacks, and can choose the wrong order."], "structure": {"cell": {"a": 10.511, "b": 4.326, "c": 8.066, "beta": 102.53}, "sites": [["La", "2a", 0, 0, 0], ["La", "4i", 0.372, 0, 0.6185], ["Co", "4i", 0.0751, 0, 0.6335], ["Co", "4i", 0.234, 0, 0.9135], ["Zn", "4i", 0.3299, 0, 0.2193]], "relaxed_in": "r²SCAN", "starting_structure": "a calculated one from the Alexandria database"}, "values": {"mean_charges_e": {"La": 1.17, "Co": -0.66, "Zn": -0.44}, "charges_of_unlike_sites_e": {"La1": 1.22, "La2": 1.15, "Co1": -0.8, "Co2": -0.53}, "mean_basin_volumes_Å3": {"La": 24.1, "Co": 17.6, "Zn": 18.2}}, "ground_state": {"method": "r²SCAN", "program": "our DFT code", "energy_above_hull_meV_per_atom": 98, "magnetic_order": "antiferromagnetic"}, "run_times": {"this_property": ["Our DFT code, r²SCAN single point with Bader charges (18 atoms, 288 k-points, spin-polarised): 84 s on 16 vCPUs (AMD EPYC)."]}}